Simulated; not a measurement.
{"formula": "CuAlS2", "space_group": "I-42d", "property": "the elastic constants, and the bulk, shear and Young's moduli", "method": {"name": "small strains, starting from the crystal as relaxed in SCAN", "program": "VASP 6.6.1", "run_in": "SCAN", "as_run": ["VASP strained the relaxed crystal, in SCAN."], "in_general": "The cell is strained slightly along each independent direction, its atoms are relaxed, and the elastic constants are read from the stresses, in the ground state's own method and magnetic order. The moduli are Hill's means for a dense polycrystal at 0 K. They say how a perfect crystal gives at first, and nothing of when it yields or breaks. Our DFT code, VASP or ABINIT gives the forces and stresses, and our own scripts fit the constants to them. Outside our DFT code they also relax the atoms, and they correct VASP's stress for its cutoff."}, "notes": ["VASP strained the relaxed crystal, in SCAN."], "structure": {"cell": {"a": 5.279, "c": 10.47}, "sites": [["Cu", "4a", 0, 0, 0], ["Al", "4b", 0, 0, 0.5], ["S", "8d", 0.2564, 0.25, 0.125]], "relaxed_in": "SCAN", "starting_structure": "a measured one from the Crystallography Open Database"}, "values": {"bulk_modulus_in_GPa": 90, "shear_modulus_in_GPa": 39, "Young's_modulus_in_GPa": 103}, "notes_on_the_results": {"notes": ["Elastic constants in GPa (atoms relaxed under strains of about 1%, x along a and y in the plane of a and b): C₁₁ = 121, C₁₂ = 70.5, C₁₃ = 74.8, C₃₃ = 126, C₄₄ = 54.1, C₆₆ = 53.3.", "A polycrystal, by Hill's mean: bulk modulus 89.6 GPa, shear modulus 39.2 GPa, Young's modulus 103 GPa, Poisson's ratio 0.31."]}, "run_times": {"this_calculation": ["The learned potential PET-OMat, finite-difference Hessian to precondition DFT's relaxation, 4 runs (8 atoms): 9 to 11 s each on 4 vCPUs (AMD EPYC), summing to 40 s.", "VASP, SCAN relaxation in a fixed cell for the elastic constants, 4 runs (8 atoms, 147 k-points): from 3.0 min (2 steps) to 6.7 min (4 steps) on 16 vCPUs, summing to 20 min.", "Together these used 5.3 vCPU-hours."]}}